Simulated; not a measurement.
{"formula": "Rb4RuO5", "space_group": "C2", "property": "band gap", "method": {"name": "HSE06, without phonons or spin–orbit coupling", "program": "dft", "known_error": "In our one test on a magnet of a 4d or 5d metal HSE06's gap was about 2 eV wider than the measured one, and in 44 magnetic insulators of 3d metals it missed by 0.7 eV on average."}, "notes": ["Whether the gap is direct is judged in the zone of the magnetic cell, which is twice as large as the crystal's primitive cell and folds its bands.", "Excitations within a partly filled d shell can absorb light far below this gap.", "The remaining notes are on the crystal's structure and ground state.", "r²SCAN can choose the wrong magnetic order, or give one to a crystal that really has none."], "caution": "The crystal's structure or ground state is in some doubt; see the notes after the results.", "values": {"band_gap_eV": 2.62, "gap_type": "indirect", "least_direct_gap_eV": 2.66}, "structure": {"cell": {"a": 11.452, "b": 5.923, "c": 7.807, "beta": 129.66}, "sites": [["Rb", "4c", 0.1187, 0, 0.8322], ["Rb", "4c", 0.1961, 0.5454, 0.6013], ["Ru", "2a", 0, 0.4959, 0], ["O", "2a", 0, 0.1933, 0], ["O", "4c", 0.0711, 0.4989, 0.8285], ["O", "4c", 0.173, 0.6367, 0.228]], "relaxed_in": "r²SCAN", "starting_structure": "a calculated one from the Alexandria database"}, "ground_state": {"method": "r²SCAN", "program": "dft", "energy_above_hull_meV_per_atom": 20, "band_gap_eV": 1.31, "magnetic_order": "antiferromagnetic"}, "notes_on_the_results": {"notes": ["The remaining notes are on the crystal's structure and ground state.", "The crystal's relaxation began in space group I4 with 10 atoms in the primitive cell, and didn't keep that symmetry.", "The crystal lies 20 meV per atom above another structure of this formula, one built by analogy with a form of Rb₄WO₅, in space group P-1.", "The ground state leaves out spin–orbit coupling, which is strong on Ru, and can change or remove the moments, and with them the order and any gap."]}, "run_times": {"this_property": ["HSE06 single point with band energies (20 atoms, 18 k-points, bands at 8 k-points, spin-polarised): 1.9 min on 16 vCPUs (Intel Xeon).", "PBEsol+U single point (20 atoms, 8 k-points, spin-polarised): 12 s on 4 vCPUs (Intel Xeon).", "PBEsol+U single point (20 atoms, 8 k-points, spin-polarised): 8 s on 16 vCPUs (Intel Xeon).", "PBEsol+U search for the lowest filling of the orbitals (20 atoms, 8 k-points, spin-polarised, light settings): 47 s on 4 vCPUs (Intel Xeon).", "HSE06 single point with band energies (20 atoms, 18 k-points, bands at 8 k-points, spin-polarised): 9.4 min on 16 vCPUs (Intel Xeon).", "Together these used 3.1 vCPU-hours."]}}